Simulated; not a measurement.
{"formula": "Ce3Sb2N2", "space_group": "C2/m", "property": "effective masses", "method": {"name": "r²SCAN without spin–orbit coupling or phonons, as the bare bands' conductivity masses, averaged over each edge's carriers at 300 K", "program": "The DFT code and BoltzTraP2 26.3.1"}, "notes": ["A carrier's mass is the harmonic mean over directions.", "The distance to the next band is the least at one k-point, among the states within 0.1 eV of the edge.", "A density-of-states mass gives the effective density of states at 300 K, and can lie under the conductivity mass where a band isn't parabolic.", "Spin–orbit coupling on its heavy atoms can change the masses markedly.", "Coordinates of k are in the reciprocal axes of the conventional cell."], "caution": "Some of these results are doubtful; see the notes after them.", "values": {"electron_mass_mₑ": 8.0, "electron_masses_by_direction_mₑ": {"along b": 5.4, "at 15° from c": 6.5, "at 15° from the normal to the bc plane": 27}, "electron_density_of_states_mass_mₑ": 7.0, "effective_density_of_conduction_states_at_300_K_per_cm3": 4.6e+20, "conduction_bottom_at": "near k = (0.76, 0, −0.03)", "distance_to_the_next_conduction_band_eV": 0.01, "hole_mass_mₑ": 1.1, "hole_masses_by_direction_mₑ": {"at 19° from c": 0.55, "at 19° from the normal to the bc plane": 1.7, "along b": 2.2}, "hole_density_of_states_mass_mₑ": 1.9, "effective_density_of_valence_states_at_300_K_per_cm3": 6.6e+19, "valence_top_at": "near k = (0, 0.09, 0)", "distance_to_the_next_valence_band_eV": 0.18}, "structure": {"cell": {"a": 12.549, "b": 4.077, "c": 7.495, "beta": 121.94}, "sites": [["Ce", "2a", 0, 0, 0], ["Ce", "4i", 0.1974, 0, 0.7698], ["Sb", "4i", 0.4337, 0, 0.6437], ["N", "4i", 0.2007, 0, 0.0765]], "relaxed_in": "r²SCAN", "starting_structure": "a calculated one from the Alexandria database"}, "ground_state": {"method": "r²SCAN", "program": "dft", "energy_above_hull_meV_per_atom": 38, "magnetic_order": "none"}, "notes_on_the_results": {"notes": ["HSE06 puts the conduction bottom at zone-boundary point k = (1, 0, 0), so the electrons' masses may differ from these.", "HSE06 puts the valence top at Γ, so the holes' masses may differ from these.", "The conduction band may be cerium's 4f, which r²SCAN misplaces.", "The remaining notes are on the crystal's structure and ground state.", "In r²SCAN, a gap as narrow as this crystal's is often half the real one, or less."], "on_the_method": {"known_error": "We have no test on bands as narrow as its electrons', whose masses depend strongly on the functional, and whose real carriers often hop as small polarons."}}, "run_times": {"this_property": ["r²SCAN single point with band energies, 2 runs (7 atoms, 144 k-points): 20 s (bands at 1 k-point) and 25 s (bands at 94 k-points) on 4 vCPUs (Intel Xeon).", "r²SCAN single point with band energies, 4 runs (7 atoms, 144 k-points): from 12 s to 21 s (both of those: bands at 320 k-points) on 16 vCPUs (Intel Xeon), summing to 60 s.", "BoltzTraP2, band interpolation and Boltzmann transport (7 atoms, 17 bands, 607 irreducible k-points): 14 s on 4 vCPUs (AMD EPYC).", "Together these used 20 vCPU-minutes."]}}